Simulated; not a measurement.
{"formula": "SrFeAl11", "space_group": "C2/m", "property": "relaxed structure and formation energy", "method": {"name": "r²SCAN", "program": "dft", "known_error": "On magnetic metals in our tests, it missed measured formation enthalpies by 0.08 eV per atom and volumes by 2% on average. Its competing phases and elements may have used any of our builds. Put on one zero, their energies agreed within 0.13 meV per atom in nine of ten, but about one magnetic run in fifty ended in another state."}, "notes": ["A learned potential took the relaxation's first steps, and DFT finished it. No distortion of lower symmetry was looked for, except any that an order of spins or orbitals brings, so the crystal may be unstable against one.", "The hull is built from a list of measured and predicted phases of these elements, in the same method. Most of those were relaxed by a learned potential and then loosely by DFT, which in a few left the potential's cell as it was.", "In our tests the cohesive energies of 22 transition metals missed by 0.4 eV per atom on average, and a compound carries its elements' errors in proportion.", "The states at the Fermi level are averaged over about 0.1 eV.", "A label such as Al1 counts that element's sites, in the structure's order.", "Our list of phases has no other structure of this formula, so none was compared.", "r²SCAN puts the magnetic metals Cr, Fe and Co too low in energy beside many of their compounds, so one that has been made can seem unstable, most of all where that element is among its competing phases. In our tests, the formation energies of CoSb, Co₂P, Zr₂Co, HfCo₂, FeGe, FeSi and Cr₃Si lay about 0.1 to 0.2 eV per atom above measured ones, but those of Pt's alloys with Cr or Fe (CrPt₃, FePt, FePt₃ and Fe₃Pt) lay about as far below.", "r²SCAN can give a metal moments that are too large, or that the real one lacks, and can choose the wrong order."], "structure": {"cell": {"a": 5.189, "b": 12.771, "c": 7.167, "beta": 110.03}, "sites": [["Sr", "2a", 0, 0, 0], ["Fe", "2d", 0, 0.5, 0.5], ["Al", "2c", 0, 0, 0.5], ["Al", "4e", 0.25, 0.25, 0], ["Al", "8j", 0.1082, 0.3894, 0.2367], ["Al", "8j", 0.1887, 0.1738, 0.3613]], "relaxed_in": "r²SCAN", "before_relaxation": {"source": "a calculated one from the Alexandria database", "space_group": "C2/m", "cell": {"a": 5.194, "b": 12.714, "c": 7.242, "beta": 109.27}, "sites": [["Sr", "2a", 0, 0, 0], ["Fe", "2d", 0, 0.5, 0.5], ["Al", "2c", 0, 0, 0.5], ["Al", "4e", 0.25, 0.25, 0], ["Al", "8j", 0.1102, 0.3907, 0.2381], ["Al", "8j", 0.194, 0.1721, 0.3644]]}}, "values": {"formation_energy_eV_per_atom": -0.114, "energy_above_hull_meV_per_atom": 59, "cohesive_energy_eV_per_atom": 3.65, "band_gap_eV": 0.0, "states_at_fermi_level_per_eV_per_atom": 0.38, "unenhanced_sommerfeld_coefficient_mJ_per_K2_per_mol_of_atoms": 0.9, "density_g_per_cm3": 3.28, "volume_Å3_per_atom": 17.16, "magnetic_order": "antiferromagnetic", "kind_of_order_is_decided_in_this_method": true, "net_moment_μB_per_formula_unit": 0.0, "dimensions_of_bonding": 3, "is_polar": false, "nearest_neighbours_Å": {"Fe–Al": 2.57, "Al–Al": 2.59, "Sr–Al": 3.29}, "neighbours": {"Sr": "18 Al at 3.29 to 3.58 Å and 2 Fe at 3.63 Å", "Fe": "10 Al (4 at 2.57, 2 at 2.59 and 4 at 2.72 Å) and 2 Sr at 3.63 Å [icosahedron]", "Al1": "2 Fe at 2.59 Å, 8 Al (4 at 2.66 and 4 at 2.75 Å) and 2 Sr at 3.58 Å [icosahedron]", "Al2": "10 Al at 2.59 to 2.97 Å and 2 Sr at 3.45 Å [icosahedron]", "Al3": "1 Fe at 2.57 Å, 9 Al at 2.66 to 3.19 Å and 2 Sr at 3.34 and 3.37 Å [distorted icosahedron]", "Al4": "12 Al at 2.70 to 3.24 Å, 1 Fe at 2.72 Å and 1 Sr at 3.29 Å"}, "lowest_mixture_of_other_formulas": [{"formula": "SrAl4", "space_group": "I4/mmm", "share_of_atoms": 0.385, "formation_energy_eV_per_atom": -0.26, "structure_is_from": "the Materials Project"}, {"formula": "Fe4Al13", "space_group": "C2/m", "share_of_atoms": 0.327, "formation_energy_eV_per_atom": -0.221, "structure_is_from": "the Materials Project"}, {"formula": "Al", "share_of_atoms": 0.288}], "energy_above_that_mixture_meV_per_atom": 59}, "notes_on_the_results": {"notes": ["The formation energy is relative to fcc Sr (ferromagnetic in r²SCAN, unlike the real metal; the moments lower that metal by about 8 meV per Sr atom), ferromagnetic bcc Fe and fcc Al."]}, "run_times": {"relaxation_and_ground_state": ["The learned potential PET-OMat, first guess at the structure, which DFT may not use (13 atoms): 10 s on 4 vCPUs (AMD EPYC).", "r²SCAN single point (13 atoms, 48 k-points, spin-polarised): 15 s on 4 vCPUs (AMD EPYC).", "r²SCAN single point, 16 runs: from 6 s (13 atoms, 240 k-points, spin-polarised, light settings) to 30 s (26 atoms, 216 k-points, spin-polarised) on 16 vCPUs (AMD EPYC), summing to 4.2 min.", "r²SCAN relaxation, 4 runs (spin-polarised): from 20 s (13 atoms, 192 k-points, 5 steps) to 42 s (26 atoms, 216 k-points, 5 steps) on 16 vCPUs (AMD EPYC), summing to 2.1 min.", "r²SCAN single point with band energies (26 atoms, 216 k-points, bands at 156 k-points, spin-polarised): 87 s on 16 vCPUs (AMD EPYC).", "Together these used 2.1 vCPU-hours."]}}